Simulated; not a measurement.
{"material": "amorphous SiO₂/largely crystalline HfO₂ with an oxide layer of 75% Na and 25% Mo", "family": "dipole layers between amorphous silica and largely crystalline hafnia", "design": {"dopant": "Na", "codopant": "Mo", "share": 25}, "added_cations_1e14_per_cm2": {"Mo": 1.81, "Na": 5.44}, "method": "Learned potentials made this structure. NEP89 quenched the two films, and PET-MAD relaxed them, and then, with every mass set to 25 u, melted the middle of the stack at 5000 K, held it at 3200 K for 4.5 ps, cooled it to 1400 K in 9 ps and then to 100 K, and relaxed it. r²SCAN at 500 eV (PAW, Γ point, dipole correction) then relaxed it for up to 12 steps, towards 0.12 eV/Å. Atoms tagged 0 stayed where the potentials put them, and those tagged 2 moved as one body. The undoped stacks' and crystalline oxides' values were calculated beforehand in the DFT code, with the same PAW files. A threshold shift is the vacuum step of a blank, which is the same stack with a layer of HfO₂, less this stack's.", "check_against_measurements": "This method missed its check: for six elements, differences between mean shifts were 0.32 V off, where 0.25 was allowed and predicting no change gives 0.44. That supports a large change's direction, and not its size. The other quantities are unchecked. No measured shift was compared for Mo. No measured shift was compared for Na.", "limits": "There is no silicon channel, gate metal or fixed charge, and the layer was put at the interface by hand. The potentials have no explicit long-range electrostatics. PET-MAD's energies favour large dipoles more than r²SCAN's do, so it probably exaggerates differences between layers. The slab's free faces can set its gap. The melt's height is fixed by an assumed volume for each oxide, which the added thickness mostly repeats.", "note": "This is one small glass. Its step scatters from glass to glass by 0.6 to 1.2 V, depending on the layer, so only the mean of many is a prediction. A state's shares are as the DFT code divides it among the atoms, and another division would give other shares.", "zero_of_the_shifts": "The blank only adds HfO₂ to HfO₂, which should shift nothing, yet its vacuum step lies 0.26 ± 0.05 V from that of the stack with no layer, for an unknown cause. So the zero of these shifts is unsure by about that much, and those from the blank were mostly more negative than the measured ones.", "threshold_shift_of_all_cells_V": {"mean": -1.388, "standard_error": 0.07, "cells": 127, "mean_from_the_stack_with_no_layer": -1.122}, "r2SCAN": {"vacuum_step_hafnia_less_silica_eV": 0.323, "slab_gap_eV": 2.569, "highest_filled_state_shares": {"Si": 0.06, "O": 0.93, "Hf": 0.0, "Mo": 0.0, "Na": 0.01}, "lowest_empty_state_shares": {"Si": 0.01, "O": 0.37, "Hf": 0.02, "Mo": 0.59, "Na": 0.01}, "threshold_shift_V": -1.831, "largest_force_left_eV_per_angstrom": 0.107, "dopants": {"Mo": {"effective_coordination_number": 3.84, "oxygen_bond_angstrom": 1.784, "share_of_its_oxygens_on_Si": 0.12, "share_of_its_oxygens_on_Hf": 0.5}, "Na": {"effective_coordination_number": 3.75, "oxygen_bond_angstrom": 2.332, "share_of_its_oxygens_on_Si": 0.47, "share_of_its_oxygens_on_Hf": 0.42}}, "Si_O_Si_bridges": 46, "oxygens_on_one_Si": 4, "O_O_bonds": 0}, "structure_from_the_learned_potentials": {"cell_angstrom": [10.5, 10.5, 29.0], "elements": "Si O O O O O O Si O Si O O Si O Si Si O O O O O O O Si O Si Si Si O Si O O Si O Si O O O Si Si O O O O O O Si Si O O O O O O Si Si O O O O O Si Si O O O O Si O Si O Si O Hf Hf O Hf Hf Hf O O Hf Hf O O Hf Hf O Hf O O O O O O O Hf O Hf Hf O O O Hf O O O O O O Hf O O Hf O O O Hf O O O Hf O O O Hf O Hf O O O O O O O Hf Hf O Hf Hf O O O O O O O Mo Mo O Na Na Na O Na Na O O O O Na", "tags": "00010101010100010110011010101001110000010110100111100011001011001011111012222121222122121121212221111221221122111111122222211221112121211221211111111111111111111", "positions_angstrom": [[4.192, 7.309, 6.333], [10.113, 2.678, 7.009], [5.676, 0.878, 5.211], [3.779, 3.382, 10.062], [7.445, 2.252, 6.717], [4.756, 5.855, 14.458], [2.158, 2.069, 6.488], [5.468, 4.999, 13.362], [2.629, 6.923, 6.106], [1.344, 2.225, 12.504], [1.363, 6.406, 8.434], [2.599, 5.758, 10.685], [7.486, 5.762, 8.668], [6.693, 7.176, 8.555], [5.198, 10.013, 6.03], [8.363, 0.286, 9.876], [8.448, 8.192, 6.467], [7.614, 5.181, 10.156], [8.73, 7.064, 11.591], [10.499, 6.681, 6.066], [5.989, 3.708, 5.344], [2.481, 7.629, 13.946], [0.688, 7.578, 10.69], [3.377, 1.341, 7.284], [10.231, 8.943, 12.781], [1.363, 6.176, 6.806], [0.207, 10.327, 12.076], [5.959, 2.256, 6.094], [4.375, 0.146, 11.57], [1.162, 3.162, 7.17], [6.44, 9.789, 7.052], [8.922, 4.498, 12.362], [1.197, 6.171, 10.017], [9.705, 0.07, 10.809], [8.837, 1.728, 7.314], [5.156, 6.067, 5.974], [8.263, 9.516, 8.87], [6.666, 4.734, 7.714], [5.213, 7.354, 9.171], [10.494, 4.826, 12.223], [4.788, 8.552, 5.427], [6.918, 0.277, 10.628], [4.93, 5.902, 9.865], [4.737, 2.256, 7.194], [6.298, 8.944, 12.522], [1.644, 3.34, 8.725], [6.424, 5.077, 6.12], [5.783, 9.734, 11.308], [0.154, 1.211, 12.957], [2.782, 1.822, 13.104], [0.964, 3.742, 12.941], [8.926, 6.031, 7.984], [8.643, 1.626, 8.922], [3.774, 10.405, 6.7], [3.232, 0.211, 12.761], [7.956, 5.635, 11.667], [4.245, 7.67, 7.931], [7.83, 5.786, 5.619], [5.122, 8.672, 10.11], [1.404, 4.589, 6.483], [0.262, 6.268, 12.946], [10.22, 7.523, 12.034], [8.938, 6.659, 6.474], [8.978, 0.225, 6.702], [1.849, 10.162, 11.865], [2.813, 1.052, 8.781], [0.207, 5.013, 10.607], [2.515, 2.436, 9.698], [1.506, 2.137, 10.898], [3.959, 4.892, 10.682], [6.683, 5.748, 12.611], [8.029, 9.513, 7.26], [6.086, 9.636, 18.144], [9.565, 1.526, 23.362], [4.317, 9.36, 22.261], [0.819, 7.921, 23.785], [6.066, 1.525, 23.362], [0.832, 3.096, 18.566], [9.565, 6.776, 23.361], [4.313, 9.632, 20.088], [2.567, 8.243, 21.968], [7.815, 9.363, 22.264], [2.567, 6.772, 23.358], [4.313, 4.376, 20.11], [0.813, 5.48, 23.728], [0.816, 4.109, 22.259], [9.553, 5.78, 19.63], [7.811, 5.482, 23.734], [2.572, 0.499, 19.632], [0.836, 1.657, 19.975], [7.817, 2.675, 23.788], [9.633, 1.969, 18.125], [6.067, 2.995, 21.973], [7.657, 3.208, 16.244], [7.818, 7.924, 23.789], [4.316, 7.921, 23.787], [7.815, 4.112, 22.262], [2.49, 1.899, 18.032], [7.812, 8.378, 18.567], [6.049, 0.526, 19.592], [7.794, 9.641, 20.143], [2.566, 2.993, 21.967], [4.314, 2.672, 23.787], [4.317, 8.348, 18.379], [7.811, 0.233, 23.737], [9.554, 0.273, 21.777], [6.125, 0.974, 15.208], [0.757, 6.908, 19.855], [0.819, 2.671, 23.786], [2.562, 0.268, 21.776], [2.547, 5.793, 19.653], [4.328, 6.895, 19.829], [2.507, 7.169, 18.133], [4.268, 3.144, 18.41], [9.667, 4.454, 18.073], [2.536, 4.381, 18.211], [4.408, 3.081, 16.234], [0.817, 9.359, 22.26], [9.565, 8.247, 21.973], [6.062, 0.272, 21.777], [0.813, 0.23, 23.729], [4.316, 4.11, 22.26], [2.563, 5.518, 21.775], [6.01, 4.447, 18.154], [6.071, 1.948, 17.916], [6.066, 6.773, 23.361], [6.06, 5.522, 21.775], [6.072, 5.772, 19.665], [7.783, 1.641, 19.801], [9.473, 7.169, 18.026], [4.317, 0.23, 23.732], [9.503, 9.652, 18.182], [6.067, 8.246, 21.973], [4.325, 1.656, 19.801], [9.554, 5.522, 21.776], [7.869, 3.115, 18.369], [9.569, 0.538, 19.64], [9.566, 2.997, 21.973], [2.566, 1.523, 23.36], [0.77, 8.38, 18.383], [4.316, 5.479, 23.731], [7.828, 6.918, 19.976], [7.846, 4.367, 20.043], [0.787, 4.38, 20.139], [4.073, 7.96, 16.291], [0.986, 8.284, 16.247], [0.828, 9.636, 20.065], [2.418, 7.359, 15.618], [6.078, 2.6, 15.632], [5.988, 3.559, 14.022], [10.138, 5.881, 16.212], [5.046, 8.369, 14.175], [5.444, 5.884, 16.458], [4.408, 4.587, 12.187], [2.996, 4.149, 14.524], [3.177, 0.401, 16.151], [3.544, 10.077, 14.138], [2.61, 9.68, 18.113], [6.161, 7.169, 18.087], [1.912, 5.673, 15.752], [2.901, 9.461, 9.909]]}, "structure_after_r2SCAN": {"cell_angstrom": [10.5, 10.5, 29.0], "elements": "Si O O O O O O Si O Si O O Si O Si Si O O O O O O O Si O Si Si Si O Si O O Si O Si O O O Si Si O O O O O O Si Si O O O O O O Si Si O O O O O Si Si O O O O Si O Si O Si O Hf Hf O Hf Hf Hf O O Hf Hf O O Hf Hf O Hf O O O O O O O Hf O Hf Hf O O O Hf O O O O O O Hf O O Hf O O O Hf O O O Hf O O O Hf O Hf O O O O O O O Hf Hf O Hf Hf O O O O O O O Mo Mo O Na Na Na O Na Na O O O O Na", "tags": "00010101010100010110011010101001110000010110100111100011001011001011111012222121222122121121212221111221221122111111122222211221112121211221211111111111111111111", "positions_angstrom": [[4.192, 7.309, 6.333], [10.113, 2.678, 7.009], [5.676, 0.878, 5.211], [3.802, 3.385, 10.0], [7.445, 2.252, 6.717], [4.731, 5.748, 14.444], [2.158, 2.069, 6.488], [5.47, 4.88, 13.376], [2.629, 6.923, 6.106], [1.351, 2.201, 12.506], [1.363, 6.406, 8.434], [2.608, 5.736, 10.68], [7.486, 5.762, 8.668], [6.693, 7.176, 8.555], [5.198, 10.013, 6.03], [8.358, 0.284, 9.882], [8.448, 8.192, 6.467], [7.61, 5.168, 10.149], [8.708, 7.024, 11.604], [10.499, 6.681, 6.066], [5.989, 3.708, 5.344], [2.463, 7.567, 13.944], [0.667, 7.547, 10.678], [3.377, 1.341, 7.284], [10.205, 8.925, 12.747], [1.363, 6.176, 6.806], [0.202, 10.306, 12.06], [5.959, 2.256, 6.094], [4.367, 0.12, 11.57], [1.162, 3.162, 7.17], [6.44, 9.789, 7.052], [8.934, 4.448, 12.332], [1.203, 6.145, 10.02], [9.712, 0.063, 10.787], [8.837, 1.728, 7.314], [5.156, 6.067, 5.974], [8.263, 9.516, 8.87], [6.666, 4.734, 7.714], [5.213, 7.354, 9.171], [10.501, 4.794, 12.212], [4.788, 8.552, 5.427], [6.918, 0.264, 10.636], [4.931, 5.908, 9.859], [4.737, 2.256, 7.194], [6.283, 8.88, 12.496], [1.644, 3.34, 8.725], [6.424, 5.077, 6.12], [5.778, 9.718, 11.309], [0.15, 1.191, 12.931], [2.775, 1.777, 13.116], [0.969, 3.717, 12.937], [8.926, 6.031, 7.984], [8.643, 1.626, 8.922], [3.774, 10.405, 6.7], [3.224, 0.173, 12.764], [7.946, 5.585, 11.677], [4.245, 7.67, 7.931], [7.83, 5.786, 5.619], [5.123, 8.688, 10.083], [1.404, 4.589, 6.483], [0.255, 6.239, 12.925], [10.202, 7.493, 12.025], [8.938, 6.659, 6.474], [8.978, 0.225, 6.702], [1.841, 10.137, 11.851], [2.813, 1.052, 8.781], [0.227, 4.973, 10.593], [2.529, 2.441, 9.692], [1.543, 2.136, 10.9], [3.975, 4.876, 10.672], [6.688, 5.656, 12.636], [8.029, 9.513, 7.26], [6.057, 9.61, 18.115], [9.544, 1.524, 23.334], [4.297, 9.357, 22.233], [0.798, 7.918, 23.758], [6.046, 1.522, 23.335], [0.812, 3.062, 18.557], [9.544, 6.773, 23.333], [4.292, 9.615, 20.053], [2.546, 8.241, 21.941], [7.794, 9.36, 22.236], [2.546, 6.77, 23.33], [4.3, 4.365, 20.074], [0.792, 5.478, 23.7], [0.796, 4.107, 22.232], [9.529, 5.762, 19.611], [7.79, 5.48, 23.706], [2.552, 0.472, 19.605], [0.818, 1.644, 19.967], [7.797, 2.672, 23.76], [9.622, 1.933, 18.104], [6.046, 2.993, 21.945], [7.662, 3.12, 16.221], [7.797, 7.922, 23.761], [4.295, 7.918, 23.759], [7.794, 4.11, 22.234], [2.462, 1.863, 18.008], [7.79, 8.349, 18.544], [6.029, 0.497, 19.563], [7.768, 9.633, 20.107], [2.546, 2.99, 21.939], [4.294, 2.669, 23.759], [4.299, 8.315, 18.357], [7.791, 0.231, 23.709], [9.534, 0.271, 21.749], [6.114, 0.868, 15.212], [0.728, 6.898, 19.834], [0.798, 2.669, 23.758], [2.541, 0.266, 21.748], [2.523, 5.77, 19.627], [4.308, 6.876, 19.8], [2.478, 7.129, 18.106], [4.242, 3.12, 18.385], [9.637, 4.419, 18.057], [2.52, 4.35, 18.195], [4.381, 3.0, 16.216], [0.796, 9.357, 22.232], [9.544, 8.245, 21.945], [6.041, 0.27, 21.749], [0.792, 0.228, 23.702], [4.296, 4.108, 22.232], [2.542, 5.516, 21.747], [5.991, 4.412, 18.119], [6.053, 1.909, 17.853], [6.046, 6.77, 23.334], [6.04, 5.519, 21.747], [6.053, 5.744, 19.635], [7.754, 1.629, 19.761], [9.449, 7.136, 18.0], [4.296, 0.227, 23.704], [9.487, 9.624, 18.17], [6.047, 8.243, 21.945], [4.312, 1.637, 19.764], [9.533, 5.52, 21.748], [7.862, 3.095, 18.342], [9.547, 0.518, 19.615], [9.545, 2.994, 21.945], [2.546, 1.521, 23.332], [0.745, 8.357, 18.367], [4.295, 5.476, 23.703], [7.807, 6.911, 19.96], [7.821, 4.359, 20.01], [0.764, 4.375, 20.108], [4.046, 7.882, 16.264], [0.955, 8.262, 16.227], [0.814, 9.627, 20.032], [2.375, 7.307, 15.622], [6.068, 2.487, 15.676], [5.97, 3.448, 14.029], [10.093, 5.819, 16.249], [4.982, 8.26, 14.131], [5.434, 5.855, 16.439], [4.435, 4.52, 12.152], [3.003, 4.087, 14.639], [3.13, 0.364, 16.139], [3.523, 10.01, 14.125], [2.592, 9.647, 18.088], [6.144, 7.136, 18.063], [1.841, 5.625, 15.741], [2.908, 9.467, 9.916]]}, "run_times": ["melt and quench of 2 cells with the learned potential PET-MAD, 64 runs (161 atoms): 1,928 to 7,036 s each on 4 vCPUs (AMD EPYC, Intel Xeon).", "r²SCAN relaxation, 127 runs (161 atoms): 103 to 718 s each on 16 vCPUs (AMD EPYC, Intel Xeon).", "HSE06 single point, 4 runs (161 atoms): 745 to 790 s each on 16 vCPUs (AMD EPYC, Intel Xeon)."]}